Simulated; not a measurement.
{"formula": "BaY4Si5O17", "space_group": "P2_1/m", "property": "band gap", "method": {"name": "HSE06, without phonons or spin–orbit coupling, but for the values that name the coupling", "program": "dft"}, "notes": ["Coordinates of k are in the reciprocal axes of the conventional cell."], "values": {"band_gap_eV": 6.64, "gap_type": "indirect, but nearly direct", "valence_top_at": "zone-boundary point k = (0, 0, 0.5)", "conduction_bottom_at": "Γ", "least_direct_gap_eV": 6.67, "least_direct_gap_at": "Γ", "band_gap_with_spin_orbit_eV": 6.64}, "structure": {"cell": {"a": 5.542, "b": 19.794, "c": 6.881, "beta": 106.65}, "sites": [["Ba", "2e", 0.2433, 0.25, 0.3107], ["Y", "4f", 0.3011, 0.0389, 0.6182], ["Y", "4f", 0.3523, 0.6584, 0.0185], ["Si", "2e", 0.0644, 0.25, 0.7807], ["Si", "4f", 0.1968, 0.0608, 0.0956], ["Si", "4f", 0.2284, 0.6358, 0.4927], ["O", "2a", 0, 0, 0], ["O", "2e", 0.3559, 0.25, 0.9186], ["O", "2e", 0.8665, 0.25, 0.9142], ["O", "4f", 0.0184, 0.1837, 0.6304], ["O", "4f", 0.0437, 0.1284, 0.1151], ["O", "4f", 0.1031, 0.5635, 0.5188], ["O", "4f", 0.3624, 0.6735, 0.703], ["O", "4f", 0.3696, 0.0732, 0.9412], ["O", "4f", 0.3741, 0.0342, 0.3131], ["O", "4f", 0.4194, 0.6295, 0.3516]], "relaxed_in": "r²SCAN", "starting_structure": "a calculated one from the Materials Project"}, "ground_state": {"method": "r²SCAN", "program": "dft", "energy_above_hull_meV_per_atom": 0, "band_gap_eV": 5.57, "magnetic_order": "none"}, "notes_on_the_results": {"notes": ["Spin–orbit coupling doesn't change the gap in r²SCAN on this structure, and so is taken not to change HSE06's."], "on_the_method": {"known_error": "In our tests on 19 crystals other than halides to which it gave over 6 eV, HSE06 missed the measured gap, mostly an edge of absorption, by 0.65 eV on average, and was usually too narrow."}}, "run_times": {"this_property": ["HSE06 single point with band energies (54 atoms, 10 k-points, bands at 6 k-points): 55 s on 32 vCPUs (AMD EPYC).", "r²SCAN+SOC single point with band energies (54 atoms, 12 k-points, with a search for the band edges over many further k-points): 49 s on 16 vCPUs (AMD EPYC).", "Together these used 42 vCPU-minutes.", "Of these, the runs added for a study of the band edges with spin–orbit coupling (methods run: r²SCAN+SOC) used 13 vCPU-minutes.", "A calculation may also rest on runs that weren't added for it."]}}